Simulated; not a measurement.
{"material": "Rh(111) on MoN(0001) (δ-MoN structure)", "family": "metal films on conducting carbides and nitrides", "design": {"metal": "Rh(111)", "substrate": "MoN(0001)"}, "interface": "Rh(111) on MoN(0001) (δ-MoN structure)", "metal_structure": "fcc", "model": "A clean film on a clean face, at 0 K. It is strained to a common cell with at least six of its atoms to a layer, and never to a smaller one or a multiple of that, even where the two lattices match, so it usually meets the face at many different sites. The work of adhesion is the work to part them, or twice the metal's surface energy if that is less. The contact angle follows from it by the Young–Dupré equation.", "method": "r²SCAN+rVV10 with PAW at 450 eV, in the DFT code. The learned potential PET-MAD searched for the face's reconstruction and the film's placing, and DFT relaxed the lowest that it found, with the ceramic's lower half held and the film's outer layers rigid. There is no dipole correction. Each material's crystal and surface energy, and an insulator's band edges, were calculated once beforehand, and aren't among this design's timed runs.", "check_against_measurements": {"summary": "The work of adhesion was compared with published wetting, mostly read at second hand (Samsonov 1980, Xiao 1996, Nicholas 1998, Frage 2002, and others). Nearly all is of liquid drops, whose works were divided by 0.78, the median ratio of the liquids' measured tensions to the calculated surface energies. Only six pairs on these crystals were scored, too few for a verdict. Changes between Ag, Cu, Co and Ni on TiN were 0.89 J/m² off, against 1.68 for predicting none. The one change of substrate was 2.7 J/m² off, against a single doubtful angle for Co on ZrN, so the least change is supported only for a change of metal. On TiN and TiC, Ag, Cu, Co and Sn came out 0.5 to 1.2 J/m² too high. Pairs that reacted in the laboratory or were disputed were left out, though some are allowed here, such as Co on TiC. The angle was not scored, and the height is unchecked. Those six are all on the rock salt structure. Two that were found later, Cu on Mo₂C and Ag on Ti₂SnC, were missed by 0.1 and 0.2 J/m². The second was calculated to wet fully, so its value is just twice silver's surface energy. The other structures are unchecked, as are films of Sb, Bi and compounds.", "properties": {"work of adhesion": {"bar": "missed, with an error in a change of 1.30 J/m² where at most 0.45 was allowed, on 4 independent changes where 8 were needed", "least_change_taken_as_resolved": "1.5 J/m²"}}}, "known_limit": "The work to part is the strained film's, while the metal's surface energy is the unstrained one. The contact angle, the cap on the work of adhesion and any interface energy therefore mix the two, and may be biased where the strain changes the film's area by over 5%, as it does in this cell. The size of that bias wasn't calculated.", "work_of_adhesion_J_per_m2": 3.61, "work_to_part_J_per_m2": 3.61, "work_to_part_before_sides_relax_J_per_m2": 4.09, "work_to_part_by_PET_MAD_J_per_m2": 2.78, "given_back_as_sides_relax_J_per_m2": {"film": 0.29, "ceramic": 0.19}, "contact_angle_degrees": 69, "metal_surface_energy_J_per_m2": 2.67, "ceramic_surface_energy_mean_of_both_faces_J_per_m2": 2.77, "first_layer_above_highest_ceramic_atom_angstrom": 1.42, "first_layer_to_nearest_ceramic_atom": {"Rh–N": {"least_angstrom": 1.87, "mean_angstrom": 2.26, "film_atoms": 13, "film_atoms_near_the_least": 9, "near_means_within_angstrom": 0.35}, "Rh–Mo": {"least_angstrom": 2.69, "mean_angstrom": 2.88, "film_atoms": 13, "film_atoms_near_the_least": 12, "near_means_within_angstrom": 0.35}}, "in_the_top_angstrom_of_a_cell_of_the_bare_face": "2 N", "area_angstrom2": 85.1, "film_principal_strains": [0.0264, 0.0264], "angle_as_laid_between_film_shortest_in_plane_bond_and_face_shortest_repeat_degrees": 16.1, "k_mesh": [3, 3, 1], "crystals": ["MoN is indexed in P63mc, with a = 5.723 Å, c = 5.630 Å, as DFT relaxed it. It started from the Crystallography Open Database's entry 1532798, which PET-MAD relaxed first."], "structure_relaxed_by_PET_MAD": {"cell_angstrom": [[-8.585, 4.957, 0.0], [-0.0, -9.913, 0.0], [0.0, 0.0, 29.795]], "elements": ["N", "N", "N", "N", "N", "N", "N", "N", "N", "Mo", "Mo", "Mo", "Mo", "Mo", "Mo", "Mo", "Mo", "Mo", "Mo", "Mo", "Mo", "N", "N", "N", "N", "N", "N", "N", "N", "N", "N", "N", "N", "Mo", "Mo", "Mo", "Mo", "Mo", "Mo", "Mo", "Mo", "Mo", "Mo", "Mo", "Mo", "N", "N", "N", "N", "N", "N", "N", "N", "N", "N", "N", "N", "Mo", "Mo", "Mo", "Mo", "Mo", "Mo", "Mo", "Mo", "Mo", "Mo", "Mo", "Mo", "N", "N", "N", "N", "N", "N", "N", "N", "N", "N", "N", "N", "Mo", "Mo", "Mo", "Mo", "Mo", "Mo", "Mo", "Mo", "Mo", "Mo", "Mo", "Mo", "N", "N", "N", "Rh", "Rh", "Rh", "Rh", "Rh", "Rh", "Rh", "Rh", "Rh", "Rh", "Rh", "Rh", "Rh", "Rh", "Rh", "Rh", "Rh", "Rh", "Rh", "Rh", "Rh", "Rh", "Rh", "Rh", "Rh", "Rh", "Rh", "Rh", "Rh", "Rh", "Rh", "Rh", "Rh", "Rh", "Rh", "Rh", "Rh", "Rh", "Rh", "Rh", "Rh", "Rh", "Rh", "Rh", "Rh", "Rh", "Rh", "Rh", "Rh", "Rh", "Rh", "Rh"], "positions_angstrom": [[-5.732, -1.66, 5.509], [-0.009, -1.66, 5.509], [-2.871, -6.616, 5.509], [-1.429, -4.122, 5.507], [-4.291, 0.835, 5.507], [-7.153, -4.122, 5.507], [-1.439, -9.08, 5.5], [-4.301, -4.124, 5.5], [-7.163, 0.833, 5.5], [-2.863, -4.957, 6.669], [-5.725, -0.0, 6.669], [-0.001, -0.0, 6.669], [-7.198, 2.454, 6.607], [-1.475, -7.459, 6.607], [-4.337, -2.502, 6.607], [-1.388, -2.505, 6.612], [-4.25, 2.451, 6.612], [-7.111, -2.505, 6.612], [-0.003, -4.912, 6.61], [-2.865, 0.045, 6.61], [-5.726, -4.912, 6.61], [-2.858, -1.658, 7.914], [-5.72, 3.298, 7.914], [-8.582, -1.658, 7.914], [-1.422, -4.136, 8.093], [-4.283, 0.82, 8.093], [-7.145, -4.136, 8.093], [-7.176, 0.84, 8.061], [-1.452, -9.073, 8.061], [-4.314, -4.116, 8.061], [-8.584, 3.303, 8.106], [-2.861, -6.61, 8.106], [-5.722, -1.653, 8.106], [-2.931, -4.899, 9.484], [-5.793, 0.058, 9.484], [-0.07, -9.855, 9.484], [-1.541, -2.44, 9.449], [-4.403, 2.517, 9.449], [-7.264, -2.44, 9.449], [-2.814, -0.127, 9.457], [-5.675, -5.083, 9.457], [-8.537, -0.127, 9.457], [-4.172, -2.451, 9.453], [-7.034, 2.506, 9.453], [-1.311, -7.408, 9.453], [-0.0, -3.304, 10.747], [-2.862, 1.652, 10.747], [-5.723, -3.304, 10.747], [-4.293, -0.826, 10.925], [-7.155, 4.131, 10.925], [-1.432, -5.782, 10.925], [-2.862, -3.305, 10.925], [-5.723, 1.651, 10.925], [-0.0, -8.262, 10.925], [-1.43, -0.826, 10.925], [-4.292, -5.782, 10.925], [-7.154, -0.826, 10.925], [-2.815, -5.036, 12.331], [-5.677, -0.071, 12.305], [-8.551, -5.029, 12.298], [-7.272, 2.467, 12.285], [-1.535, -7.463, 12.286], [-4.393, -2.485, 12.298], [-1.344, -2.494, 12.313], [-4.187, 2.452, 12.293], [-7.057, -2.486, 12.312], [-0.066, -4.829, 12.277], [-2.905, 0.116, 12.29], [-5.768, -4.823, 12.251], [-2.875, -1.652, 13.7], [-5.719, -6.624, 13.639], [-0.025, -6.625, 13.687], [-1.464, -4.12, 13.76], [-4.282, 0.821, 13.748], [-7.178, -4.105, 13.73], [-7.15, 0.818, 13.65], [-1.425, -9.105, 13.697], [-4.279, -4.123, 13.69], [0.018, -1.688, 16.087], [-2.924, -6.613, 16.098], [-5.737, -1.651, 16.198], [-2.897, -4.906, 15.115], [-5.729, -0.027, 15.015], [0.009, -9.919, 15.044], [-1.47, -2.479, 15.114], [-4.335, -7.445, 15.058], [-7.228, -2.491, 15.116], [-2.854, -0.045, 15.147], [-5.763, -4.985, 15.011], [-8.627, -0.037, 15.082], [-4.303, -2.489, 15.09], [-7.093, 2.454, 15.04], [-1.438, -7.445, 15.061], [-7.19, 0.756, 16.132], [-1.409, -9.108, 16.299], [-4.488, -4.204, 16.277], [-10.548, -6.316, 17.767], [-7.875, -6.936, 17.887], [-5.218, -7.75, 17.718], [-11.244, -3.651, 17.809], [-9.86, -8.942, 17.481], [-7.202, -9.578, 17.986], [-13.126, -5.528, 17.558], [-9.019, -11.481, 17.552], [-6.553, -12.329, 17.884], [-12.386, -8.162, 17.854], [-8.447, -4.236, 17.735], [-5.844, -15.002, 17.716], [-11.71, -10.898, 17.92], [-11.604, -5.101, 19.951], [-8.966, -5.816, 19.972], [-6.279, -6.581, 19.943], [-12.248, -2.452, 19.972], [-10.906, -7.76, 19.959], [-8.318, -8.482, 20.007], [-5.601, -9.283, 19.973], [-10.207, -10.418, 19.949], [-7.624, -11.19, 19.998], [-4.944, -11.968, 19.986], [-9.598, -13.074, 19.958], [-6.975, -13.862, 19.946], [-12.878, -9.688, 20.001], [-12.671, -3.944, 22.108], [-10.03, -4.706, 22.108], [-7.388, -5.469, 22.108], [-4.747, -6.232, 22.108], [-12.011, -6.613, 22.108], [-9.369, -7.375, 22.108], [-6.728, -8.138, 22.108], [-11.35, -9.282, 22.108], [-8.709, -10.044, 22.108], [-6.067, -10.807, 22.108], [-10.69, -11.951, 22.108], [-8.049, -12.713, 22.108], [-5.407, -13.476, 22.108], [-10.47, -6.232, 24.295], [-7.828, -6.994, 24.295], [-5.187, -7.757, 24.295], [-11.13, -3.563, 24.295], [-9.81, -8.9, 24.295], [-7.168, -9.663, 24.295], [-13.112, -5.469, 24.295], [-9.149, -11.57, 24.295], [-6.508, -12.332, 24.295], [-12.451, -8.138, 24.295], [-8.489, -4.325, 24.295], [-5.847, -15.001, 24.295], [-11.791, -10.807, 24.295]]}, "structure_relaxed_by_DFT": {"cell_angstrom": [[-8.585, 4.957, 0.0], [-0.0, -9.913, 0.0], [0.0, 0.0, 29.795]], "elements": ["N", "N", "N", "N", "N", "N", "N", "N", "N", "Mo", "Mo", "Mo", "Mo", "Mo", "Mo", "Mo", "Mo", "Mo", "Mo", "Mo", "Mo", "N", "N", "N", "N", "N", "N", "N", "N", "N", "N", "N", "N", "Mo", "Mo", "Mo", "Mo", "Mo", "Mo", "Mo", "Mo", "Mo", "Mo", "Mo", "Mo", "N", "N", "N", "N", "N", "N", "N", "N", "N", "N", "N", "N", "Mo", "Mo", "Mo", "Mo", "Mo", "Mo", "Mo", "Mo", "Mo", "Mo", "Mo", "Mo", "N", "N", "N", "N", "N", "N", "N", "N", "N", "N", "N", "N", "Mo", "Mo", "Mo", "Mo", "Mo", "Mo", "Mo", "Mo", "Mo", "Mo", "Mo", "Mo", "N", "N", "N", "Rh", "Rh", "Rh", "Rh", "Rh", "Rh", "Rh", "Rh", "Rh", "Rh", "Rh", "Rh", "Rh", "Rh", "Rh", "Rh", "Rh", "Rh", "Rh", "Rh", "Rh", "Rh", "Rh", "Rh", "Rh", "Rh", "Rh", "Rh", "Rh", "Rh", "Rh", "Rh", "Rh", "Rh", "Rh", "Rh", "Rh", "Rh", "Rh", "Rh", "Rh", "Rh", "Rh", "Rh", "Rh", "Rh", "Rh", "Rh", "Rh", "Rh", "Rh", "Rh"], "positions_angstrom": [[-5.732, -1.66, 5.509], [-0.009, -1.66, 5.509], [-2.871, -6.616, 5.509], [-1.429, -4.122, 5.507], [-4.291, 0.835, 5.507], [-7.153, -4.122, 5.507], [-1.439, -9.08, 5.5], [-4.301, -4.124, 5.5], [-7.163, 0.833, 5.5], [-2.863, -4.957, 6.669], [-5.725, -0.0, 6.669], [-0.001, -0.0, 6.669], [-7.198, 2.454, 6.607], [-1.475, -7.459, 6.607], [-4.337, -2.502, 6.607], [-1.388, -2.505, 6.612], [-4.25, 2.451, 6.612], [-7.111, -2.505, 6.612], [-0.003, -4.912, 6.61], [-2.865, 0.045, 6.61], [-5.726, -4.912, 6.61], [-2.858, -1.658, 7.914], [-5.72, 3.298, 7.914], [-8.582, -1.658, 7.914], [-1.422, -4.136, 8.093], [-4.283, 0.82, 8.093], [-7.145, -4.136, 8.093], [-7.176, 0.84, 8.061], [-1.452, -9.073, 8.061], [-4.314, -4.116, 8.061], [-8.584, 3.303, 8.106], [-2.861, -6.61, 8.106], [-5.722, -1.653, 8.106], [-2.931, -4.899, 9.484], [-5.793, 0.058, 9.484], [-0.07, -9.855, 9.484], [-1.541, -2.44, 9.449], [-4.403, 2.517, 9.449], [-7.264, -2.44, 9.449], [-2.814, -0.127, 9.457], [-5.675, -5.083, 9.457], [-8.537, -0.127, 9.457], [-4.172, -2.451, 9.453], [-7.034, 2.506, 9.453], [-1.311, -7.408, 9.453], [0.0, -3.304, 10.747], [-2.862, 1.652, 10.747], [-5.723, -3.304, 10.747], [-4.293, -0.826, 10.925], [-7.155, 4.131, 10.925], [-1.432, -5.782, 10.925], [-2.862, -3.305, 10.925], [-5.723, 1.651, 10.925], [0.0, -8.262, 10.925], [-1.43, -0.826, 10.925], [-4.292, -5.782, 10.925], [-7.154, -0.826, 10.925], [-2.832, -4.971, 12.29], [-5.694, -0.018, 12.259], [-8.555, -4.967, 12.259], [-7.229, 2.403, 12.263], [-1.496, -7.52, 12.27], [-4.35, -2.549, 12.267], [-1.398, -2.532, 12.28], [-4.241, 2.424, 12.27], [-7.115, -2.528, 12.277], [-0.034, -4.833, 12.289], [-2.89, 0.123, 12.304], [-5.743, -4.828, 12.268], [-2.871, -1.64, 13.709], [-5.707, -6.614, 13.67], [-0.024, -6.618, 13.715], [-1.461, -4.109, 13.784], [-4.277, 0.828, 13.78], [-7.158, -4.096, 13.753], [-7.16, 0.813, 13.679], [-1.434, -9.101, 13.725], [-4.296, -4.111, 13.72], [0.024, -1.646, 16.074], [-2.902, -6.587, 16.105], [-5.72, -1.636, 16.176], [-2.897, -4.89, 15.101], [-5.732, -0.026, 15.009], [0.016, -9.887, 15.032], [-1.45, -2.44, 15.088], [-4.32, -7.435, 15.084], [-7.216, -2.474, 15.11], [-2.836, -0.037, 15.155], [-5.743, -4.973, 15.039], [-8.627, -0.014, 15.098], [-4.296, -2.474, 15.081], [-7.114, 2.465, 15.024], [-1.455, -7.446, 15.062], [-7.165, 0.789, 16.125], [-1.364, -9.096, 16.308], [-4.445, -4.163, 16.282], [-10.538, -6.24, 17.708], [-7.834, -6.912, 17.83], [-5.189, -7.692, 17.674], [-11.218, -3.541, 17.752], [-9.844, -8.878, 17.455], [-7.165, -9.546, 17.951], [-13.112, -5.459, 17.553], [-9.021, -11.434, 17.516], [-6.54, -12.284, 17.847], [-12.383, -8.098, 17.818], [-8.435, -4.21, 17.723], [-5.841, -14.95, 17.726], [-11.711, -10.819, 17.874], [-11.565, -5.046, 19.912], [-8.934, -5.78, 19.937], [-6.252, -6.548, 19.911], [-12.225, -2.39, 19.944], [-10.87, -7.719, 19.918], [-8.284, -8.444, 19.97], [-5.58, -9.24, 19.943], [-10.193, -10.38, 19.918], [-7.604, -11.145, 19.962], [-4.93, -11.914, 19.95], [-9.577, -13.034, 19.932], [-6.942, -13.823, 19.93], [-12.866, -9.63, 19.974], [-12.649, -3.896, 22.062], [-10.007, -4.659, 22.062], [-7.366, -5.421, 22.062], [-4.724, -6.184, 22.062], [-11.989, -6.565, 22.062], [-9.347, -7.328, 22.062], [-6.706, -8.09, 22.062], [-11.328, -9.234, 22.062], [-8.687, -9.997, 22.062], [-6.045, -10.759, 22.062], [-10.668, -11.903, 22.062], [-8.026, -12.666, 22.062], [-5.385, -13.428, 22.062], [-10.448, -6.184, 24.249], [-7.806, -6.947, 24.249], [-5.164, -7.709, 24.249], [-11.108, -3.515, 24.249], [-9.787, -8.853, 24.249], [-7.146, -9.616, 24.249], [-13.089, -5.422, 24.249], [-9.127, -11.522, 24.249], [-6.485, -12.284, 24.249], [-12.429, -8.09, 24.249], [-8.466, -4.278, 24.249], [-5.825, -14.954, 24.249], [-11.768, -10.759, 24.249]]}, "run_times": ["search of a film's placings with PET-MAD (148 atoms): 124 s on 16 vCPUs (AMD EPYC).", "r²SCAN+rVV10 relaxation of a slab, 5 runs (52 to 148 atoms): 40 to 664 s each on 16 vCPUs (AMD EPYC, Intel Xeon)."]}